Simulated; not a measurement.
{"formula": "Mn4Zn2CN", "space_group": "P-3m1", "property": "altermagnetism and spin splitting", "method": {"name": "r²SCAN", "program": "dft", "known_error": "Its classing of a given order agreed with a second analysis for all 137 antiferromagnets in our tests, so it is as sure as the calculated order and structure."}, "notes": ["The remaining notes are on the crystal's structure and ground state.", "r²SCAN can give a metal moments that are too large, or that the real one lacks, and can choose the wrong order.", "r²SCAN's large moments on Mn made several metals' volumes over 5% too large in our tests."], "caution": "The crystal's structure or ground state is in some doubt; see the notes after the results.", "structure": {"cell": {"a": 2.868, "c": 13.002}, "sites": [["Mn", "2d", "1/3", "2/3", 0.0859], ["Mn", "2d", "1/3", "2/3", 0.4113], ["Zn", "2d", "1/3", "2/3", 0.7531], ["C", "1a", 0, 0, 0], ["N", "1b", 0, 0, 0.5]], "relaxed_in": "r²SCAN", "starting_structure": "a calculated one from the Open Quantum Materials Database"}, "values": {"is_altermagnet": false, "largest_spin_moment_within_a_sphere_μB": 3.05}, "ground_state": {"method": "r²SCAN", "program": "dft", "energy_above_hull_meV_per_atom": 44, "magnetic_order": "antiferromagnetic"}, "notes_on_the_results": {"notes": ["In the calculated order, spins are opposed in 1/3 of the Mn1–Mn1 pairs at 2.78 Å and in 1/3 of the Mn2–Mn2 pairs at 2.84 Å. An element's sites are numbered as they come in the structure. The real crystal's pattern can be another.", "It isn't an altermagnet, since a translation takes one spin's atoms to the other's, which makes the two spins' bands the same at every k-point. None of the orders that were searched is one.", "The remaining notes are on the crystal's structure and ground state.", "In its magnetic order, a distortion strains the crystal by up to 3.0% and shifts atoms by up to 0.06 Å, which is averaged out in the structure that is given."]}}